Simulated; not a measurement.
{"formula": "BaAg2S2", "space_group": "P-3m1", "property": "relaxed structure and formation energy", "method": {"name": "r²SCAN", "program": "dft", "known_error": "On compounds other than oxides and halides in our tests, it missed measured formation enthalpies by 0.06 eV per atom and volumes by 1.6% on average. Its competing phases and elements may have used one too. Put on one zero, their energies agreed within 0.13 meV per atom in nine of ten, but about one magnetic run in fifty ended in another state."}, "notes": ["A learned potential took the relaxation's first steps, and DFT finished it. No distortion of lower symmetry was looked for, except any that an order of spins or orbitals brings, so the crystal may be unstable against one.", "The hull is built from a list of measured and predicted phases of these elements, in the same method. Most of those were relaxed by a learned potential and then loosely by DFT, which in a few left the potential's cell as it was.", "In our tests the cohesive energies of 22 transition metals missed by 0.4 eV per atom on average, and a compound carries its elements' errors in proportion.", "The formation energy is relative to fcc Ag, bcc Ba and orthorhombic S₈.", "A real form can lie above another if it is made at high pressure or temperature. DFT can also misrank two forms, as r²SCAN puts rutile above anatase, and hcp Co above bcc.", "r²SCAN puts Cu's and Ag's filled d levels too high, so such a compound's gap is typically 0.6 to 1.1 eV too narrow, and can close."], "structure": {"cell": {"a": 4.385, "c": 7.241}, "sites": [["Ag", "2d", "1/3", "2/3", 0.3764], ["Ba", "1a", 0, 0, 0], ["S", "2d", "1/3", "2/3", 0.7441]], "relaxed_in": "r²SCAN", "before_relaxation": {"source": "a measured one from the Crystallography Open Database", "space_group": "P-3m1", "cell": {"a": 4.386, "c": 7.194}, "sites": [["Ag", "2d", "1/3", "2/3", 0.3775], ["Ba", "1a", 0, 0, 0], ["S", "2d", "1/3", "2/3", 0.7471]]}}, "values": {"formation_energy_eV_per_atom": -1.052, "energy_above_hull_meV_per_atom": 26, "cohesive_energy_eV_per_atom": 3.79, "band_gap_eV": 1.38, "gap_is_direct": true, "least_direct_gap_eV": 1.38, "density_g_per_cm3": 5.75, "volume_Å3_per_atom": 24.11, "magnetic_order": "none", "dimensions_of_bonding": 3, "is_polar": false, "nearest_neighbours_Å": {"Ag–S": 2.66, "Ba–S": 3.14}, "neighbours": {"Ag": "4 S (1 at 2.66 and 3 at 2.68 Å) and 3 Ag at 3.10 Å [AgS₄ tetrahedron]", "Ba": "6 S at 3.14 Å [BaS₆ octahedron]", "S": "4 Ag (1 at 2.66 and 3 at 2.68 Å) and 3 Ba at 3.14 Å"}, "shortest_distances_of_other_pairs_Å": {"Ag–Ba": 3.72}, "lowest_mixture_of_other_formulas": [{"formula": "BaAg8S5", "space_group": "P2_1/m", "share_of_atoms": 0.7, "formation_energy_eV_per_atom": -0.473, "structure_is_from": "the Materials Project"}, {"formula": "BaS", "space_group": "Fm-3m", "share_of_atoms": 0.3, "formation_energy_eV_per_atom": -2.428, "structure_is_from": "the Materials Project"}], "energy_above_that_mixture_meV_per_atom": 7}, "measured": ["Measured at an unlisted temperature: a = 4.386 Å and c = 7.194 Å (Bronger et al., Zeitschrift für anorganische und allgemeine Chemie, 1997; COD 1509711). The relaxed volume is 0.6% larger. In the measured cell, the relaxed fractional coordinates put every atom within 0.03 Å of its measured place.", "Measured: volume 23.97 Å³/atom (diffraction)."], "notes_on_the_results": {"notes": ["Through its 4 S, Ag shares edges with 3 Ag and 3 Ba, and corners with 6 Ag (Ag–S–Ag 110°) and 6 Ba. Through its 6 S, Ba shares edges with 6 Ag and 6 Ba, and corners with 12 Ag.", "The crystal lies 26 meV per atom above another structure of this formula, one from our own calculations in space group R-3. That structure has a formation energy of −1.079 eV per atom and 26.1 Å³ per atom, and is listed with 15 atoms in its primitive cell. On its own mesh of k-points, that structure's gap is 2.4 eV in r²SCAN.", "The relaxed crystal is itself among the listed phases, one from the Materials Project, and the Materials Project or the COD lists a sample in its space group.", "No moments survive from a start with parallel spins.", "The band gap is direct, at Γ."]}, "run_times": {"relaxation_and_ground_state": ["r²SCAN single point, 2 runs (5 atoms): 7 s (375 k-points) and 17 s (108 k-points, spin-polarised) on 4 vCPUs (Intel Xeon).", "r²SCAN relaxation (5 atoms, 108 k-points, 6 steps): 22 s on 4 vCPUs (Intel Xeon).", "r²SCAN single point with band energies, 2 runs (5 atoms, 108 k-points): 3 s (bands at 3 k-points) and 7 s (bands at 68 k-points) on 4 vCPUs (Intel Xeon).", "Together these used 3.7 vCPU-minutes."]}}